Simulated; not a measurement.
{"formula": "LuPd", "space_group": "Pm-3m", "property": "relaxed structure and ground state", "method": {"name": "rVV10", "program": "VASP 6.6.1", "in_general": "The crystal is relaxed with density functional theory in VASP, a plane-wave PAW code, using rVV10, a nonlocal van der Waals functional, with spin. DFT starts from a learned potential's guess (PET-MAD or PET-OMat) where that lies near the starting structure, and from the starting structure too where the guess goes far. A few collinear magnetic orders are tried wherever a moment survives, and the relaxation keeps the starting symmetry unless such an order lowers it. All this is at 0 K, for perfectly ordered crystals, without zero-point energy, spin–orbit coupling or a Hubbard U. VASP gives the energies, forces and stresses, and our own optimiser moves the atoms and the cell, with the stress corrected for the finite cutoff."}, "structure": {"cell": {"a": 3.459}, "sites": [["Lu", "1a", 0, 0, 0], ["Pd", "1b", 0.5, 0.5, 0.5]], "relaxed_in": "rVV10", "starting_structure": "a measured one from the Crystallography Open Database", "before_relaxation": {"space_group": "Pm-3m", "cell": {"a": 3.422}, "sites": [["Lu", "1a", 0, 0, 0], ["Pd", "1b", 0.5, 0.5, 0.5]]}}, "values": {"volume_Å3_per_atom": 20.7, "density_g_per_cm3": 11.29, "formation_energy_eV_per_atom": -0.916, "band_gap_eV": 0.0, "magnetic_order": "none"}, "measured": ["Measured at an unlisted temperature: a = 3.422 Å (Walter and Wohlleben, Physical Review B 35, 3576, 1987; COD 1523057). The relaxed volume is 3.3% larger."], "notes_on_the_results": {"notes": ["Relaxed LuPd: space group Pm-3m, 2 atoms in the primitive cell, 20.70 Å³ per atom, 11.29 g/cm³", "Neighbours: Lu has 8 Pd at 3.00 Å and 6 Lu at 3.46 Å. Pd has 8 Lu at 3.00 Å and 6 Pd at 3.46 Å.", "Formation energy: −0.916 eV per atom, from hcp Lu (space group P6_3/mmc) and fcc Pd (space group Fm-3m, ferromagnetic in rVV10, unlike the real metal).", "Magnetism: no moments. No lower state came from starting with parallel spins.", "Band gap (rVV10): none, so it is a metal. The density of states at the Fermi level, averaged over about 0.1 eV, is 0.59 per eV per atom."]}, "run_times": {"this_calculation": ["VASP, rVV10 single point, 3 runs (2 atoms, light settings): from 16 s (11×11×11 k-mesh) to 26 s (108 k-points, spin-polarised) on 16 vCPUs (AMD EPYC), summing to 63 s.", "The learned potential PET-OMat, finite-difference Hessian to precondition DFT's relaxation, 2 runs (2 atoms): 7 to 8 s each on 4 vCPUs (AMD EPYC).", "VASP, rVV10 relaxation, 2 runs (2 atoms, 3 steps): 52 s (1,024 k-points) and 52 s (2,916 k-points) on 16 vCPUs (AMD EPYC).", "VASP, rVV10 single point with band energies (2 atoms, 11×11×11 k-mesh, bands at 118 k-points): 36 s on 16 vCPUs (AMD EPYC).", "Together these used 55 vCPU-minutes."]}}